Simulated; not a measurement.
{"formula": "Sr2CoWO6", "space_group": "P-1", "property": "electronic permittivity and Born charges", "method": {"name": "HSE06 perturbation theory, with the ions held, on the structure from r²SCAN+U (U = 2.3 eV on Co and 3 eV on W), in its magnetic order", "program": "dft", "known_error": "In our tests of HSE06 on 15 magnetic insulators, beside four in which it gave no value or didn't finish, the electronic permittivity was typically 6% from the measured one, and no crystal's mean error was much over 10%, except in two compounds of Eu, whose values were 20 and 51% too high."}, "notes": ["The indices and the reflectance, at normal incidence, hold well below the gap and above the vibrations, and the polarisability is by Clausius and Mossotti's relation. A single permittivity is a mean over directions, and the single index and the reflectance follow from the mean electronic permittivity. The principal indices are listed lowest first, and the birefringence is their spread.", "Tensors have x along a and y in the plane of a and b, and a Born tensor is that of the atom at its site's listed position, with a row for each direction of the field. An element's sites are numbered in the structure's order.", "The structure's stability wasn't tested in HSE06.", "The values leave out spin–orbit coupling.", "The remaining notes are on the crystal's structure and ground state.", "The crystal's structure is within 0.1 Å of space group C2/m.", "In our tests on oxides, the gap in r²SCAN with a U missed measured ones by 0.5 eV on average, and was about as often too wide as too narrow.", "r²SCAN+U can choose the wrong magnetic order, or give one to a crystal that really has none.", "With a U, an order of the d orbitals can distort a crystal far more than it really does."], "caution": "The crystal's structure or ground state is in some doubt; see the notes after the results.", "values": {"electronic_permittivity": 4.37, "refractive_index": 2.09, "principal_refractive_indices": [2.085, 2.091, 2.094], "birefringence": 0.009, "reflectance_below_the_gap": 0.124, "electronic_polarisability_Å3_per_formula_unit": 15.8, "electronic_permittivity_tensor": [[4.37, 0, 0], [0, 4.35, 0.01], [0, 0.01, 4.38]], "born_charges_e": [{"site": "Sr", "mean": 2.57, "tensor": [[2.56, 0, 0.03], [0, 2.56, 0.01], [-0.11, 0.07, 2.59]]}, {"site": "Co", "mean": 2.69, "tensor": [[2.67, -0.01, -0.12], [-0.04, 2.7, 0.01], [0.16, -0.13, 2.7]]}, {"site": "W", "mean": 7.49, "tensor": [[7.52, -0.05, 0.1], [-0.04, 7.45, -0.03], [-0.09, 0.04, 7.48]]}, {"site": "O1", "mean": -2.55, "tensor": [[-3.29, -0.66, 0.98], [-0.75, -2.07, 0.43], [1.01, 0.43, -2.3]]}, {"site": "O2", "mean": -2.56, "tensor": [[-2.65, 0.55, -1.11], [0.57, -2.05, 0.68], [-1.05, 0.61, -2.99]]}, {"site": "O3", "mean": -2.54, "tensor": [[-1.71, 0.13, 0.11], [0.22, -3.53, -1.1], [0.12, -1.07, -2.4]]}]}, "structure": {"cell": {"a": 5.595, "b": 5.601, "c": 5.607, "alpha": 119.5, "beta": 90.37, "gamma": 119.93}, "sites": [["Sr", "2i", 0.2517, 0.4986, 0.7463], ["Co", "1a", 0, 0, 0], ["W", "1f", 0.5, 0, 0.5], ["O", "2i", 0.2243, 0.9924, 0.7031], ["O", "2i", 0.2674, 0.9499, 0.2039], ["O", "2i", 0.2888, 0.5213, 0.2874]], "relaxed_in": "r²SCAN+U (U = 2.3 eV on Co and 3 eV on W)", "starting_structure": "a calculated one from the Materials Project"}, "ground_state": {"method": "r²SCAN+U", "program": "dft", "energy_above_hull_meV_per_atom": 0, "magnetic_order": "antiferromagnetic"}, "notes_on_the_results": {"notes": ["The remaining notes are on the crystal's structure and ground state.", "The crystal's relaxation began in space group I4/m with 10 atoms in the primitive cell, and didn't keep that symmetry."]}, "run_times": {"this_property": ["HSE06 single point (20 atoms, 24 k-points, spin-polarised): 8.4 min on 16 vCPUs (AMD EPYC).", "HSE06 DFPT permittivity and Born charges with their ground state (20 atoms, 24 k-points, spin-polarised): 22 min on 32 vCPUs (AMD EPYC).", "Together these used 14 vCPU-hours."]}}